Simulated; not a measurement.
{"formula": "LaScRh", "space_group": "P4/nmm", "property": "electric field gradients and quadrupole couplings", "method": {"name": "r²SCAN", "program": "dft", "known_error": "In our tests on 74 crystals, 83 quadrupole couplings of various elements lay typically 10% from the measured ones, and within 25% four times in five, though small ones can be far off."}, "notes": ["The gradients are for atoms at rest. Vzz is the tensor's principal value of largest size. A coupling is the size of eQVzz/h, for the isotope's tabulated quadrupole moment Q (Stone, IAEA, INDC(NDS)-0833, 2021)."], "caution": "Some of these results are doubtful; see the notes after them.", "values": {"sites": {"La": {"Vzz_1e21_V_per_m2": 13.4, "asymmetry": 0.0, "isotope": "139La", "quadrupole_coupling_size_MHz": 66.6, "highest_NQR_line_MHz": 14.3}, "Sc": {"Vzz_1e21_V_per_m2": 2.04, "asymmetry": 0.0, "Vzz_axis": "along c", "isotope": "45Sc", "quadrupole_coupling_size_MHz": 10.8, "highest_NQR_line_MHz": 2.32}, "Rh": {"Vzz_1e21_V_per_m2": 15.1, "asymmetry": 0.0}}}, "structure": {"origin_choice": 2, "cell": {"a": 4.696, "c": 6.509}, "sites": [["La", "2c", 0.25, 0.25, 0.3788], ["Sc", "2a", 0.75, 0.25, 0], ["Rh", "2c", 0.25, 0.25, 0.7779]], "relaxed_in": "r²SCAN", "starting_structure": "a calculated one from the Alexandria database"}, "ground_state": {"method": "r²SCAN", "program": "dft", "energy_above_hull_meV_per_atom": 53, "magnetic_order": "none"}, "notes_on_the_results": {"notes": ["At La and Rh, a coarser mesh of k-points may change the gradient by up to a quarter, or by 0.04 × 10²¹ V/m² where it is small."]}, "run_times": {"this_property": ["r²SCAN single point with electric field gradients (6 atoms, 2,704 k-points): 10 s on 16 vCPUs (AMD EPYC).", "r²SCAN single point with electric field gradients (6 atoms, 1,280 k-points): 28 s on 4 vCPUs (Intel Xeon).", "Together these used 4.5 vCPU-minutes."]}}